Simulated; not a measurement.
{"formula": "ScAl2F9", "space_group": "P-3m1", "property": "large polarons", "method": {"name": "r²SCAN, by Fröhlich's model and Feynman's solution of it, from the band masses, the Born charges and the vibrations at Γ", "program": "dft", "known_error": "In our tests on six simple semiconductors and halides, the electrons' coupling lay within 20% of the value that follows from measurements in five (listed by Devreese, arXiv:cond-mat/0004497) and was half of it in CuCl (whose measured phonon we took from memory), and holes, edges of d or f bands and compounds of Pb, Bi or Po weren't tested."}, "notes": ["Masses are in electron masses, at the polar phonons' energy from each band edge, and α is the Fröhlich coupling. The model leaves out short-range forces, which can trap a carrier whatever its α.", "The remaining notes are on the crystal's structure and ground state.", "The gap of a halide in r²SCAN is typically 25 to 35% too narrow, by our tests."], "values": {"electron_frohlich_coupling": null, "electron_polaron_binding_meV": null, "electron_polaron_mass_m_e": null, "hole_frohlich_coupling": 9.13, "hole_polaron_binding_meV": null, "hole_polaron_mass_m_e": null, "mean_longitudinal_polar_phonon_meV": 72}, "structure": {"cell": {"a": 5.269, "c": 6.531}, "sites": [["Sc", "1a", 0, 0, 0], ["Al", "2d", "1/3", "2/3", 0.3471], ["F", "3f", 0.5, 0, 0.5], ["F", "6i", 0.1749, 0.8251, 0.1843]], "relaxed_in": "r²SCAN", "starting_structure": "a calculated one, made by putting other elements into a structure from the Materials Project or the Crystallography Open Database and relaxing it with the learned potential PET-OMat"}, "ground_state": {"method": "r²SCAN", "program": "dft", "energy_above_hull_meV_per_atom": 15, "magnetic_order": "none"}, "notes_on_the_results": {"notes": ["ε∞ is 1.96 and ε₀ is 5.47, and 1/ε∞ − 1/ε₀, as a mean over directions, is 0.329. The longitudinal polar modes that screen most lie between 42 and 95 meV.", "Electrons, at L: the conductivity mass is 15, and α uses ⟨√m⟩² = 22. Summed over the polar modes, α is 21.39, and with a mean phonon of 72 meV the length √(ħ/2mω) is 1.6 Å. The polaron is bound by 3720 meV, and its mass is 130000. With the band's anisotropy, the coupling is taken to add to the polaron's mass as α = 26.01 would in a round band. By direction and band, the masses run from about 8.7 to 100 or more, so one mass stands for them only roughly. The polaron's binding and mass are unsure, since so strongly coupled a carrier may well trap itself and hop, which a large polaron's model doesn't describe. None of these numbers for the electrons counts as a value, since in r²SCAN another valley at Γ, or a flat stretch of the band, lies within 0.05 eV of their edge, and the model leaves that out.", "Holes, at A: the conductivity mass is 3.6, and α uses ⟨√m⟩² = 3.9, over 3 bands. Summed over the polar modes, α is 9.13, and with a mean phonon of 72 meV the length √(ħ/2mω) is 3.7 Å. The polaron is bound by 848 meV, and its mass is 280. The bands' mixing, which is left out, would make the polaron heavier. By direction and band, the masses run from about 1.9 to 27 or more, so one mass stands for them only roughly. The polaron's binding and mass count as no value, since so strongly coupled a carrier may well trap itself and hop, which a large polaron's model doesn't describe. At 0.84 Å⁻¹ from this edge the band is still within 0.01 eV of it, where even the heaviest fitted mass would put it 0.10 eV away. So the band is flatter along that way than the model takes it to be, or has another valley there, and these carriers' values are rough."]}, "run_times": {"this_property": ["r²SCAN DFPT Γ-point phonons, permittivity and Born charges with their ground state (12 atoms, 72 k-points, further k-points of its own for the field's response): 14 s on 16 vCPUs (Intel Xeon).", "r²SCAN single point with band energies, 4 runs (12 atoms, 72 k-points): from 4 s (bands at 4 k-points) to 11 s (bands at 98 k-points) on 4 vCPUs, summing to 29 s.", "Together these used 5.7 vCPU-minutes."]}}